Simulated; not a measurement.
{"formula": "Sc2MgSnC", "space_group": "P4/mmm", "property": "relaxed structure and formation energy", "method": {"name": "r²SCAN", "program": "dft", "known_error": "On alloys and other crystals with few anions or none in our tests, it missed measured formation enthalpies by 0.05 eV per atom and volumes by 1.5% on average. Its competing phases and elements may have used any of our builds. Put on one zero, their energies agreed within 0.13 meV per atom in nine of ten, but about one magnetic run in fifty ended in another state."}, "notes": ["A learned potential took the relaxation's first steps, and DFT finished it. No distortion of lower symmetry was looked for, except any that an order of spins or orbitals brings, so the crystal may be unstable against one.", "The values with spin–orbit coupling rest on a further run, with no atom moved. All the others leave it out.", "The hull is built from a list of measured and predicted phases of these elements, in the same method. Most of those were relaxed by a learned potential and then loosely by DFT, which in a few left the potential's cell as it was.", "In our tests the cohesive energies of 22 transition metals missed by 0.4 eV per atom on average, and a compound carries its elements' errors in proportion.", "The states at the Fermi level are averaged over about 0.1 eV.", "Our list of phases has no other structure of this formula, so none was compared.", "r²SCAN puts grey tin, the reference for Sn, about 0.1 eV per atom too far below white tin, the metal (against the real difference in Mehl et al., arXiv:2010.07168). So a metal's formation energy can be about 0.1 eV too high for each Sn atom, as our fit to measured intermetallics also finds, with a wide scatter. That changes its energy above the hull only where elemental Sn is a competing phase."], "structure": {"cell": {"a": 4.546, "c": 4.375}, "sites": [["Sc", "2e", 0, 0.5, 0.5], ["Mg", "1a", 0, 0, 0], ["Sn", "1c", 0.5, 0.5, 0], ["C", "1b", 0, 0, 0.5]], "relaxed_in": "r²SCAN", "before_relaxation": {"source": "a calculated one from the Alexandria database", "space_group": "P4/mmm", "cell": {"a": 4.561, "c": 4.394}, "sites": [["Sc", "2e", 0, 0.5, 0.5], ["Mg", "1a", 0, 0, 0], ["Sn", "1c", 0.5, 0.5, 0], ["C", "1b", 0, 0, 0.5]]}}, "values": {"formation_energy_eV_per_atom": -0.674, "energy_above_hull_meV_per_atom": 0, "cohesive_energy_eV_per_atom": 4.8, "band_gap_eV": 0.0, "states_at_fermi_level_per_eV_per_atom": 0.09, "unenhanced_sommerfeld_coefficient_mJ_per_K2_per_mol_of_atoms": 0.22, "density_g_per_cm3": 4.5, "volume_Å3_per_atom": 18.08, "magnetic_order": "none", "formation_energy_with_spin_orbit_eV_per_atom": -0.675, "band_gap_with_spin_orbit_eV": 0.0, "states_at_fermi_level_with_spin_orbit_per_eV_per_atom": 0.09, "dimensions_of_bonding": 3, "is_polar": false, "nearest_neighbours_Å": {"Mg–C": 2.19, "Sc–C": 2.27, "Sc–Sn": 3.15}, "neighbours": {"Sc": "2 C at 2.27 Å (180° apart), 4 Mg at 3.15 Å, 4 Sn at 3.15 Å and 4 Sc at 3.21 Å", "Mg": "2 C at 2.19 Å (180° apart), 8 Sc at 3.15 Å and 4 Sn at 3.21 Å", "Sn": "8 Sc at 3.15 Å and 4 Mg at 3.21 Å [cuboctahedron]", "C": "2 Mg at 2.19 Å and 4 Sc at 2.27 Å [CMg₂Sc₄ octahedron]"}, "lowest_mixture_of_other_formulas": [{"formula": "Sc3SnC", "space_group": "Pm-3m", "share_of_atoms": 0.556, "formation_energy_eV_per_atom": -0.898, "structure_is_from": "the Materials Project"}, {"formula": "Mg2Sn", "space_group": "Fm-3m", "share_of_atoms": 0.267, "formation_energy_eV_per_atom": -0.26, "structure_is_from": "the Materials Project"}, {"formula": "Sc3C4", "space_group": "P4/mnc", "share_of_atoms": 0.156, "formation_energy_eV_per_atom": -0.554, "structure_is_from": "the Materials Project"}, {"formula": "Mg", "share_of_atoms": 0.022}], "energy_above_that_mixture_meV_per_atom": -20}, "notes_on_the_results": {"notes": ["The formation energy is relative to hcp Sc (ferromagnetic in r²SCAN, unlike the real metal; the moments lower that metal by about 40 meV per Sc atom), hcp Mg, grey Sn and graphite.", "The relaxed crystal is itself among the listed phases, one from Alexandria.", "No lower state came from starting with parallel spins.", "Its electrons could fill whole bands, but these overlap the next by at least 0.75 eV."]}, "run_times": {"relaxation_and_ground_state": ["The learned potential PET-MAD, first guess at the structure, which DFT may not use (5 atoms): 10 s on 4 vCPUs (Intel Xeon).", "r²SCAN single point, 5 runs (5 atoms): from 5 s (360 k-points, light settings) to 10 s (972 k-points) on 4 vCPUs (AMD EPYC), summing to 40 s.", "r²SCAN relaxation (5 atoms, 384 k-points, 4 steps): 11 s on 4 vCPUs (AMD EPYC).", "r²SCAN single point with band energies (5 atoms, 490 k-points, bands at 229 k-points): 9 s on 4 vCPUs (AMD EPYC).", "r²SCAN single point with density of states (5 atoms, 250 k-points, 2,000-point k-mesh for the density of states): 12 s on 4 vCPUs (AMD EPYC).", "r²SCAN+SOC single point with density of states (5 atoms, 250 k-points, 2,000-point k-mesh for the density of states): 10 s on 16 vCPUs (AMD EPYC).", "Together these used 8.1 vCPU-minutes."]}}